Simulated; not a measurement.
{"formula": "AlTi2V2N3", "space_group": "P6_3/mmc", "property": "plasma frequency and Fermi velocity", "method": {"name": "r²SCAN", "program": "The DFT code and BoltzTraP2 26.3.1", "known_error": "In our tests on 28 metals, its plasma frequencies missed the measured ones by 13% in the median and were mostly too high, most of all in the magnets Fe and FeSn, at 1.7 and 2.6 times the measured."}, "notes": ["BoltzTraP2 interpolated the bands from 768 irreducible k-points. The sums over the Fermi surface are at 300 K, without spin–orbit coupling, averaged over magnetic domains. The plasma frequency is Drude's, unscreened. All electrons are taken to have one mean free path λ, which isn't calculated. Correlations that make electrons heavier are left out.", "These are the figures of the magnetic order that is given, and can change much with that order.", "The remaining notes are on the crystal's structure and ground state.", "r²SCAN can give a metal moments that are too large, or that the real one lacks, and can choose the wrong order."], "caution": "The crystal's structure or ground state is in some doubt; see the notes after the results.", "values": {"plasma_frequency_eV": 1.74, "rms_fermi_velocity_1e5_m_per_s": 2.19, "resistivity_times_mean_free_path_1e-16_ohm_m2": 40.0, "lowest_plasma_frequency_eV": 1.01, "highest_plasma_frequency_eV": 2.01, "resistivity_times_mean_free_path_along_best_axis_1e-16_ohm_m2": 31.2, "resistivity_times_mean_free_path_along_worst_axis_1e-16_ohm_m2": 91.8}, "structure": {"cell": {"a": 2.946, "c": 22.895}, "sites": [["Al", "2c", "1/3", "2/3", 0.25], ["Ti", "4f", "1/3", "2/3", 0.0557], ["V", "4e", 0, 0, 0.1548], ["N", "2a", 0, 0, 0], ["N", "4f", "1/3", "2/3", 0.6078]], "relaxed_in": "r²SCAN", "starting_structure": "a calculated one, made by putting other elements into a structure from the Materials Project or the Crystallography Open Database and relaxing it with the learned potential PET-OMat"}, "ground_state": {"method": "r²SCAN", "program": "dft", "energy_above_hull_meV_per_atom": 11, "magnetic_order": "antiferromagnetic"}, "notes_on_the_results": {"notes": ["The plasma frequency is 2.01 eV in the ab plane and 1.01 along c, with a root mean square of 1.74. On their own k-mesh, these sums have 0.26 states per eV and atom at the Fermi level.", "The resistivity times λ is 31.2 × 10⁻¹⁶ Ω m² in the ab plane and 91.8 along c, with a harmonic mean of 40.0.", "The remaining notes are on the crystal's structure and ground state.", "In its magnetic order, a distortion shifts atoms by up to 0.02 Å, which is averaged out in the structure that is given."]}, "run_times": {"this_property": ["r²SCAN single point with band energies, 8 runs (32 atoms, 280 k-points, spin-polarised): from 66 s (bands at 63 k-points) to 3.0 min (bands at 384 k-points) on 16 vCPUs (AMD EPYC), summing to 17 min.", "BoltzTraP2, band interpolation and Boltzmann transport, 4 runs (32 atoms, 22 bands): from 8 s (768 irreducible k-points) to 10 s (308 irreducible k-points) on 4 vCPUs (Intel Xeon), summing to 36 s.", "Together these used 4.5 vCPU-hours."]}}